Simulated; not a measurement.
{"formula": "CuTi3S6", "space_group": "R-3", "property": "electric field gradients and quadrupole couplings", "method": {"name": "r²SCAN", "program": "dft", "known_error": "In our tests on 74 crystals, 83 quadrupole couplings of various elements lay typically 10% from the measured ones, and within 25% four times in five, though small ones can be far off."}, "notes": ["The gradients are for atoms at rest. Vzz is the tensor's principal value of largest size. A coupling is the size of eQVzz/h, for the isotope's tabulated quadrupole moment Q (Stone, IAEA, INDC(NDS)-0833, 2021). A site's number counts its element's sites in the structure's order."], "caution": "Some of these results are doubtful; see the notes after them.", "values": {"sites": {"Cu": {"Vzz_1e21_V_per_m2": 1.11, "asymmetry": 0.0, "Vzz_axis": "along c", "isotope": "63Cu", "quadrupole_coupling_size_MHz": 5.91, "highest_NQR_line_MHz": 2.95}, "Ti1": {"Vzz_1e21_V_per_m2": -1.92, "asymmetry": 0.0, "isotope": "49Ti", "quadrupole_coupling_size_MHz": 11.5, "highest_NQR_line_MHz": 2.46}, "Ti2": {"Vzz_1e21_V_per_m2": -1.89, "asymmetry": 0.0, "isotope": "49Ti", "quadrupole_coupling_size_MHz": 11.3, "highest_NQR_line_MHz": 2.42}, "S": {"Vzz_1e21_V_per_m2": 3.27, "asymmetry": 0.09, "isotope": "33S", "quadrupole_coupling_size_MHz": 5.49, "highest_NQR_line_MHz": 2.75}}}, "structure": {"cell": {"a": 5.912, "c": 17.526}, "sites": [["Cu", "3a", 0, 0, 0], ["Ti", "3b", 0, 0, 0.5], ["Ti", "6c", 0, 0, 0.1698], ["S", "18f", 0.0022, 0.3336, 0.5818]], "relaxed_in": "r²SCAN", "starting_structure": "a calculated one from the Alexandria database"}, "ground_state": {"method": "r²SCAN", "program": "dft", "energy_above_hull_meV_per_atom": 32, "magnetic_order": "none"}, "notes_on_the_results": {"notes": ["By Löwdin's projections, Cu's d orbitals hold 9.69 electrons, and dxy + dx²−y² − (dxz + dyz)/2 − dz² is +0.04, with z along the axis of Vzz. These counts move charge from anions to cations, so they compare only between sites with like neighbours, and to about 0.03 electron. A positive imbalance makes Vzz more positive, but uneven p orbitals, which aren't counted, often outweigh it.", "At Ti1, Ti2 and S, a coarser mesh of k-points may change the gradient by up to a quarter, or by 0.04 × 10²¹ V/m² where it is small.", "The remaining notes are on the crystal's structure and ground state.", "Another structure of this formula, one from the Materials Project in space group P3m1, lies 30 meV per atom below the crystal."]}, "run_times": {"this_property": ["r²SCAN single point with electric field gradients, 2 runs (10 atoms): 13 s (11×11×11 k-mesh) and 21 s (14×14×14 k-mesh) on 16 vCPUs (AMD EPYC).", "r²SCAN single point (10 atoms, 648 k-points): 12 s on 16 vCPUs (AMD EPYC).", "Together these used 12 vCPU-minutes."]}}